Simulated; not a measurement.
{"formula": "Sc3GaTe6", "space_group": "Cmc2_1", "property": "point defect", "of": {"defect": "Co on Sc's site", "site": ["Sc", "8b", 0.1815, 0.4036, 0.11]}, "method": {"name": "HSE06 supercell at one k-point, with the atoms held where r²SCAN+rVV10 left them after a search in PBEsol, and corrected for its size", "program": "VASP 6.6.1, with our DFT code for the band gap and the permittivities, and pydefect 0.10.1 for the correction", "known_error": "Twelve levels of V to Ni in five semiconductors, none an oxide or halide, lay 0.2 eV too near the valence band on average and up to 0.75."}, "notes": ["Charges from +2 to −2 were calculated, in a supercell of 60 atoms whose images lie 11.5 Å apart. There, at one mean-value k-point, away from Γ, VASP relaxed 27 defect structures with PBEsol, and then, with r²SCAN+rVV10, the best at each charge that the defect held. A relaxation stops, often at its first step in the second functional, once it is predicted to gain under 4 meV more in the first or 8 meV in the second, and that gain is counted. One that runs out of steps may have up to 50 meV left. The size correction (after Kumagai and Oba) uses a static permittivity of 18 to 20 by axis. Of two sites it is on the one that is lowest at a charge of 0, by 0.45 eV in PBEsol. Its other charges were started only there, and on another site its levels may differ.", "Where Co has a partly filled d or f shell, its levels are less sure, since its structures and spins are r²SCAN's, and a hybrid too can misplace such a shell.", "An electron that might trap itself beside it wasn't sought. Only the nearest neighbours are listed, so longer bonds may be left out.", "The remaining notes are on the crystal's structure and ground state.", "Without spin–orbit coupling, a narrow gap in r²SCAN+rVV10 of a compound of Sb, Te, Hg or Tl can be too wide as well as too narrow."], "caution": "Some of these results are doubtful; see the notes after them.", "structure": {"cell": {"a": 11.577, "b": 14.314, "c": 6.951}, "sites": [["Sc", "4a", 0, 0.0924, 0], ["Sc", "8b", 0.1815, 0.4036, 0.11], ["Ga", "4a", 0, 0.2938, 0.6392], ["Te", "4a", 0, 0.2793, 0.267], ["Te", "4a", 0, 0.462, 0.7975], ["Te", "8b", 0.1648, 0.039, 0.3017], ["Te", "8b", 0.1721, 0.225, 0.8374]], "relaxed_in": "r²SCAN+rVV10", "starting_structure": "a calculated one from the Alexandria database"}, "values": {"host_band_gap_eV": 1.05, "transition_levels": [{"charges": "0/-1", "above_valence_band_eV": null, "below_conduction_band_eV": null}]}, "ground_state": {"method": "r²SCAN+rVV10", "program": "our DFT code", "energy_above_hull_meV_per_atom": 108, "magnetic_order": "none"}, "notes_on_the_results": {"notes": ["VASP then ran HSE06 on five of the defect's structures and on the perfect cell, with the atoms held. Those are the states that were stable in r²SCAN or might become so, and the hybrid hasn't tested any other charge. The valence-band top is the perfect cell's highest level, moved by r²SCAN's step from its k-point to the true top, and the gap of 1.1 eV is HSE06's by our DFT code. These values leave out spin–orbit coupling, which narrows the ground state's gap by 0.07 eV.", "A carrier is widely spread in the hybrid. In so small a cell its exchange with itself and the size correction then make its level too deep, so that isn't settled. In our tests such acceptors came out 0.15 to 0.35 eV deeper than measured.", "As the Fermi level rises through the gap, the defect's charge goes from 0 to −1. (0/−1) isn't settled, and came out 0.12 eV above the valence-band top and 0.93 eV below the conduction-band bottom. No positive state was found to be stable in the gap.", "Counting from the valence-band top, the study from r²SCAN+rVV10's energies, in the same gap, has (0/−1) at 0.11 eV.", "At a charge of 0, with two unpaired electrons and 82% of the atoms' spin on one Co, it has 5 Te at 2.63 to 2.85 Å, where Sc had 7 Te at 2.90 to 3.18 Å, and lies 0.8 Å off the site. At a charge of −1, with three unpaired electrons and 90% of the atoms' spin on one Co, it has 5 Te at 2.63 to 2.89 Å, where Sc had 7 Te at 2.90 to 3.18 Å, and lies 0.7 Å off the site.", "At a charge of 0 a carrier has a wide orbital, which in so small a cell gains up to 0.08 eV too much by exchange with itself, so it may be bound that much less."]}, "run_times": {"this_property": ["Our DFT code, r²SCAN single point, 2 runs (20 atoms): 39 s (16 k-points) and 1.7 min (64 k-points) on 4 vCPUs (Intel Xeon).", "Our DFT code, r²SCAN single point with band energies, 2 runs (20 atoms, 48 k-points): 62 s (bands at 20 k-points) and 2.0 min (bands at 67 k-points) on 16 vCPUs (AMD EPYC).", "Our DFT code, r²SCAN single point with band energies, 2 runs (20 atoms): 1.7 min (54 k-points, bands at 4 k-points) and 2.2 min (48 k-points, bands at 7 k-points) on 4 vCPUs (Intel Xeon).", "Our DFT code, HSE06 single point with band energies (20 atoms, 36 k-points, bands at 3 k-points): 5.1 min on 32 vCPUs (Intel Xeon).", "Our DFT code, r²SCAN DFPT Γ-point phonons, permittivity and Born charges with their ground state (20 atoms, 64 k-points, 240-point k-mesh for the field's response in a reduced basis): 1.9 h on 16 vCPUs (AMD EPYC).", "pydefect, finite-size charge corrections, 31 runs: 2 to 3 s each on 4 vCPUs, summing to 69 s.", "Its runs, timed or not, include those on the perfect crystal, and the semilocal search for the defect's structures."]}}